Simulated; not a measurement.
{"formula": "Rb3KZn2Sn2", "space_group": "Pm", "property": "band gap", "method": {"name": "HSE06, without phonons or spin–orbit coupling, but for the values that name the coupling", "program": "dft", "known_error": "In our tests on 27 semiconductors to which it gave under 1 eV, HSE06 missed the measured gap by 0.2 eV on average."}, "notes": ["HSE06's band edges were sought on its k-mesh, at points where the ground state's bands lie at or near their edges, and where its own levels pointed to a narrower gap. So a place that symmetry doesn't fix is usually taken from those bands, and is only rough.", "The change that spin–orbit coupling makes to the gap is from HSE06 made self-consistent with it.", "Coordinates of k are in the reciprocal axes of the conventional cell."], "values": {"band_gap_eV": 0.76, "gap_type": "indirect", "valence_top_at": "zone-boundary point k = (0.5, 0, −0.5)", "conduction_bottom_at": "near k = (0.03, 0, 0.03)", "least_direct_gap_eV": 0.96, "least_direct_gap_at": "Γ", "band_gap_with_spin_orbit_eV": 0.77, "least_direct_gap_with_spin_orbit_eV": 0.96}, "structure": {"cell": {"a": 6.85, "b": 6.618, "c": 7.139, "beta": 107.69}, "sites": [["Rb", "1a", 0, 0, 0], ["Rb", "1a", 0.3434, 0, 0.6729], ["Rb", "1b", 0.0515, 0.5, 0.3518], ["K", "1b", 0.7143, 0.5, 0.6819], ["Zn", "2c", 0.5253, 0.2493, 0.181], ["Sn", "1a", 0.7619, 0, 0.4252], ["Sn", "1b", 0.2986, 0.5, 0.9299]], "relaxed_in": "r²SCAN", "starting_structure": "a calculated one from the Open Quantum Materials Database"}, "ground_state": {"method": "r²SCAN", "program": "dft", "energy_above_hull_meV_per_atom": 2, "band_gap_eV": 0.6, "band_gap_with_spin_orbit_eV": 0.6, "magnetic_order": "none"}, "run_times": {"this_property": ["HSE06 single point with band energies, 2 runs (8 atoms): 11 s (18 k-points, bands at 2 k-points) and 18 s (48 k-points, bands at 8 k-points) on 16 vCPUs (AMD EPYC).", "HSE06+SOC single point with band energies (8 atoms, 18 k-points, bands at 2 k-points): 1.9 min on 16 vCPUs (Intel Xeon).", "Together these used 38 vCPU-minutes."]}}